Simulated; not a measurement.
{"series": "SiCl2N(CH3)2* → N(CH3)2* + SiCl2*, on the clean faces of conductors", "what_changes": "the face", "about": "These values are gathered from the members' own records, and the series may have further members that aren't given here. A pair of members is compared in the methods that have both. The methods disagree on it if two put it in opposite orders, each by more than any stated margin, and it's otherwise too close to tell if one is within that margin. Signs are counted likewise. A percentage is null where the mean size is within the margin. Agreement between methods doesn't show that they're right.", "quantities": [{"quantity": "the reaction's energy, in eV", "methods_and_checks": ["Plane-wave PAW DFT. rev-vdW-DF2 made the structures and vibrations, from starts that learned potentials proposed, and r²SCAN+rVV10, optB88-vdW and RPBE are single points on those structures. optB88-vdW is close kin to rev-vdW-DF2, so their agreement shows little, and RPBE has no dispersion, so it binds large fragments too weakly. A star marks what is adsorbed. Each fragment is alone in its cell on a clean face, where a film that grows is crowded and rough. Energies are electronic, with no zero-point energy unless they say so. Against 9 binding energies of H, O and small molecules on Ru, Rh and Ir, derived from measurements, the mean absolute error was 0.33 eV (29% of the mean size) in rev-vdW-DF2, 0.49 (43%) in r²SCAN+rVV10, 0.33 (29%) in optB88-vdW and 0.29 (25%) in RPBE. In rev-vdW-DF2, all of them were too strong. RPBE's error is mostly that of NH₃ and two alkanes, which it binds too weakly or not at all. In rev-vdW-DF2, 7 differences between them of over 0.2 eV (0.61 on average) were 25% off, and 100% had the right sign. So rev-vdW-DF2 missed our pass mark (0.2 eV and 25%, with differences under 50% off and 85% right in sign). Trends between faces are barely tested. No measured case had a halogen, a precursor or a large ligand, or was on Mo or a compound."], "members": [{"member": "C49-TiSi₂(021)", "rev-vdW-DF2": -0.32, "r²SCAN+rVV10": -0.49, "optB88-vdW": -0.31, "RPBE": -0.33}, {"member": "C54-TiSi₂(111)", "rev-vdW-DF2": 0.39, "r²SCAN+rVV10": 0.41, "optB88-vdW": 0.44, "RPBE": 0.41}, {"member": "C54-TiSi₂(131)", "rev-vdW-DF2": -0.47, "r²SCAN+rVV10": -0.57, "optB88-vdW": -0.44, "RPBE": -0.62}, {"member": "CoSi(100)", "rev-vdW-DF2": 0.47, "r²SCAN+rVV10": 0.43, "optB88-vdW": 0.57, "RPBE": 0.43}, {"member": "CoSi₂(110)", "rev-vdW-DF2": -0.01, "r²SCAN+rVV10": -0.05, "optB88-vdW": 0.01, "RPBE": -0.02}, {"member": "CoSi₂(111)", "rev-vdW-DF2": 0.39, "r²SCAN+rVV10": 0.29, "optB88-vdW": 0.43, "RPBE": 0.32}, {"member": "CsCl-type RuSi(110)", "rev-vdW-DF2": 0.72, "r²SCAN+rVV10": 0.83, "optB88-vdW": 0.72, "RPBE": 0.61}, {"member": "HfSi(210)", "rev-vdW-DF2": 0.38, "r²SCAN+rVV10": 0.52, "optB88-vdW": 0.39, "RPBE": 0.26}, {"member": "IrSi(011)", "rev-vdW-DF2": 0.22, "r²SCAN+rVV10": 0.25, "optB88-vdW": 0.22, "RPBE": -0.06}, {"member": "MnP-type RhSi(011)", "rev-vdW-DF2": 0.25, "r²SCAN+rVV10": 0.34, "optB88-vdW": 0.23, "RPBE": -0.05}, {"member": "Mo₃Si(110)", "rev-vdW-DF2": 0.38, "r²SCAN+rVV10": 0.43, "optB88-vdW": 0.39, "RPBE": 0.29}, {"member": "Mo₅Si₃(110)", "rev-vdW-DF2": -0.5, "r²SCAN+rVV10": -0.49, "optB88-vdW": -0.49, "RPBE": -0.6}, {"member": "NbSi₂(10-12)", "rev-vdW-DF2": 0.18, "r²SCAN+rVV10": 0.22, "optB88-vdW": 0.19, "RPBE": 0.13}, {"member": "NiSi(010)", "rev-vdW-DF2": -0.32, "r²SCAN+rVV10": -0.46, "optB88-vdW": -0.28, "RPBE": -0.3}, {"member": "NiSi(111)", "rev-vdW-DF2": 0.08, "r²SCAN+rVV10": 0.09, "optB88-vdW": 0.04, "RPBE": -0.22}, {"member": "NiSi₂(111)", "rev-vdW-DF2": 0.14, "r²SCAN+rVV10": 0.23, "optB88-vdW": 0.18, "RPBE": 0.15}, {"member": "PtSi(011)", "rev-vdW-DF2": 0.09, "r²SCAN+rVV10": 0.22, "optB88-vdW": 0.08, "RPBE": -0.05}, {"member": "ScSi(010)", "rev-vdW-DF2": -0.18, "r²SCAN+rVV10": -0.09, "optB88-vdW": -0.21, "RPBE": -0.23}, {"member": "TaSi₂(10-12)", "rev-vdW-DF2": 0.3, "r²SCAN+rVV10": 0.33, "optB88-vdW": 0.31, "RPBE": 0.28}, {"member": "TiSi(210)", "rev-vdW-DF2": 0.37, "r²SCAN+rVV10": 0.51, "optB88-vdW": 0.44, "RPBE": 0.45}, {"member": "Ti₅Si₃(0001)", "note": "SiCl2N(CH3)2* has no spin in r²SCAN+rVV10, which would make the slab a stronger magnet. Its energy includes rev-vdW-DF2's change with spin less the clean slab's, of -0.01 eV. SiCl2N(CH3)2* had the program's warning on its electronic state: unconfirmed state. N(CH3)2* has no spin in r²SCAN+rVV10, which would make the slab a stronger magnet. Its energy includes rev-vdW-DF2's change with spin less the clean slab's, of -0.04 eV. N(CH3)2* had the program's warning on its electronic state: unconfirmed state. SiCl2* has no spin in r²SCAN+rVV10, which would make the slab a stronger magnet. Its energy includes rev-vdW-DF2's change with spin less the clean slab's, of -0.01 eV. SiCl2* had the program's warning on its electronic state: unconfirmed state.", "rev-vdW-DF2": -0.24, "r²SCAN+rVV10": -0.19, "optB88-vdW": -0.18, "RPBE": 0.01}, {"member": "ZrSi₂(021)", "rev-vdW-DF2": -0.55, "r²SCAN+rVV10": -0.58, "optB88-vdW": -0.44, "RPBE": -0.44}, {"member": "hexagonal MoSi₂(10-11)", "rev-vdW-DF2": -0.16, "r²SCAN+rVV10": -0.21, "optB88-vdW": -0.16, "RPBE": -0.31}, {"member": "tetragonal MoSi₂(110)", "rev-vdW-DF2": 0.39, "r²SCAN+rVV10": 0.44, "optB88-vdW": 0.45, "RPBE": 0.28}, {"member": "tetragonal MoSi₂(112)", "rev-vdW-DF2": 0.25, "r²SCAN+rVV10": 0.27, "optB88-vdW": 0.2, "RPBE": -0.16}, {"member": "tetragonal WSi₂(112)", "rev-vdW-DF2": 0.19, "r²SCAN+rVV10": 0.21, "optB88-vdW": 0.14, "RPBE": -0.22}, {"member": "δ-Ni₂Si(100)", "rev-vdW-DF2": 0.31, "r²SCAN+rVV10": 0.28, "optB88-vdW": 0.43, "RPBE": 0.5}], "agreement": {"margin": 0.05, "all methods but RPBE": {"on_each_member's_sign": {"agree": 25, "disagree": 0, "too_close_to_tell": 2}, "on_each_pair's_order": {"agree": 284, "disagree": 4, "too_close_to_tell": 63}}, "all methods": {"on_each_member's_sign": {"agree": 19, "disagree": 4, "too_close_to_tell": 4}, "on_each_pair's_order": {"agree": 262, "disagree": 32, "too_close_to_tell": 57}}, "r²SCAN+rVV10 against rev-vdW-DF2": {"on_each_member's_sign": {"agree": 26, "disagree": 0, "too_close_to_tell": 1}, "on_each_pair's_order": {"agree": 293, "disagree": 3, "too_close_to_tell": 55}, "mean_difference": 0.0156, "mean_absolute_difference_as_percent_of_the_mean_size": 22.1, "mean_absolute_difference_in_changes_between_members_as_percent_of_their_mean_size": 24.7}, "optB88-vdW against rev-vdW-DF2": {"on_each_member's_sign": {"agree": 25, "disagree": 0, "too_close_to_tell": 2}, "on_each_pair's_order": {"agree": 304, "disagree": 0, "too_close_to_tell": 47}, "mean_difference": 0.0222, "mean_absolute_difference_as_percent_of_the_mean_size": 12.1, "mean_absolute_difference_in_changes_between_members_as_percent_of_their_mean_size": 13.5}, "RPBE against rev-vdW-DF2": {"on_each_member's_sign": {"agree": 19, "disagree": 4, "too_close_to_tell": 4}, "on_each_pair's_order": {"agree": 276, "disagree": 25, "too_close_to_tell": 50}, "mean_difference": -0.083, "mean_absolute_difference_as_percent_of_the_mean_size": 43.6, "mean_absolute_difference_in_changes_between_members_as_percent_of_their_mean_size": 47.2}}}, {"quantity": "the barrier, as the rise from the reactants to the highest of them, the top and the products, in eV", "methods_and_checks": ["Plane-wave PAW DFT. rev-vdW-DF2 made the structures and vibrations, from starts that learned potentials proposed, and r²SCAN+rVV10, optB88-vdW and RPBE are single points on those structures. optB88-vdW is close kin to rev-vdW-DF2, so their agreement shows little, and RPBE has no dispersion, so it binds large fragments too weakly. A star marks what is adsorbed. Each fragment is alone in its cell on a clean face, where a film that grows is crowded and rough. Energies are electronic, with no zero-point energy unless they say so. Against 15 barriers of small molecules on Ru, Rh, Ir and NiAl, derived from measurements (three are those of functionals that match molecular beams, one of them RPBE), the mean absolute error was 0.41 eV (46% of the mean size) in rev-vdW-DF2, 0.50 (55%) in r²SCAN+rVV10, 0.35 (39%) in optB88-vdW and 0.16 (18%) in RPBE. On average rev-vdW-DF2 put the 7 from the gas 0.56 eV (77%) too low, the 5 splittings on the surface 0.29 eV (31%) too low and the 3 recombinations 0.28 eV (22%) too high. In rev-vdW-DF2, 29 differences between them of over 0.2 eV (0.87 on average) were 58% off, and 86% had the right sign. So rev-vdW-DF2 missed our pass mark (0.2 eV and 25%, with differences under 50% off and 85% right in sign). RPBE met it. Trends between faces are barely tested. No measured case had a halogen, a precursor or a large ligand, or was on Mo or a silicide."], "members": [{"member": "C49-TiSi₂(021)", "rev-vdW-DF2": 0.41, "r²SCAN+rVV10": 0.43, "optB88-vdW": 0.38, "RPBE": 0.33}, {"member": "C54-TiSi₂(111)", "rev-vdW-DF2": 0.7, "r²SCAN+rVV10": 0.75, "optB88-vdW": 0.69, "RPBE": 0.56}, {"member": "C54-TiSi₂(131)", "rev-vdW-DF2": 1.0, "r²SCAN+rVV10": 1.06, "optB88-vdW": 1.0, "RPBE": 0.98}, {"member": "CoSi(100)", "rev-vdW-DF2": 0.84, "r²SCAN+rVV10": 0.92, "optB88-vdW": 0.83, "RPBE": 0.8}, {"member": "CoSi₂(110)", "rev-vdW-DF2": 0.67, "r²SCAN+rVV10": 0.71, "optB88-vdW": 0.66, "RPBE": 0.71}, {"member": "CoSi₂(111)", "rev-vdW-DF2": 0.78, "r²SCAN+rVV10": 0.83, "optB88-vdW": 0.75, "RPBE": 0.78}, {"member": "CsCl-type RuSi(110)", "rev-vdW-DF2": 0.99, "r²SCAN+rVV10": 1.16, "RPBE": 0.86}, {"member": "HfSi(210)", "rev-vdW-DF2": 0.72, "r²SCAN+rVV10": 0.86, "optB88-vdW": 0.7, "RPBE": 0.58}, {"member": "IrSi(011)", "rev-vdW-DF2": 0.49, "r²SCAN+rVV10": 0.57, "optB88-vdW": 0.5, "RPBE": 0.48}, {"member": "MnP-type RhSi(011)", "rev-vdW-DF2": 0.41, "r²SCAN+rVV10": 0.53, "optB88-vdW": 0.42, "RPBE": 0.39}, {"member": "Mo₃Si(110)", "rev-vdW-DF2": 0.62, "r²SCAN+rVV10": 0.66, "optB88-vdW": 0.62, "RPBE": 0.58}, {"member": "Mo₅Si₃(110)", "rev-vdW-DF2": 0.6, "r²SCAN+rVV10": 0.67, "optB88-vdW": 0.62, "RPBE": 0.36}, {"member": "NbSi₂(10-12)", "rev-vdW-DF2": 0.6, "r²SCAN+rVV10": 0.67, "optB88-vdW": 0.57, "RPBE": 0.49}, {"member": "NiSi(010)", "rev-vdW-DF2": 0.48, "r²SCAN+rVV10": 0.47, "optB88-vdW": 0.52, "RPBE": 0.57}, {"member": "NiSi(111)", "rev-vdW-DF2": 0.73, "r²SCAN+rVV10": 0.8, "optB88-vdW": 0.72, "RPBE": 0.72}, {"member": "NiSi₂(111)", "rev-vdW-DF2": 0.46, "r²SCAN+rVV10": 0.51, "optB88-vdW": 0.54, "RPBE": 0.8}, {"member": "PtSi(011)", "rev-vdW-DF2": 0.67, "r²SCAN+rVV10": 0.89, "optB88-vdW": 0.67}, {"member": "ScSi(010)", "note": "Further bonds part past its top.", "r²SCAN+rVV10": 0.98, "optB88-vdW": 0.87, "RPBE": 0.86}, {"member": "TaSi₂(10-12)", "rev-vdW-DF2": 0.87, "r²SCAN+rVV10": 0.96, "optB88-vdW": 0.89, "RPBE": 0.96}, {"member": "TiSi(210)", "rev-vdW-DF2": 0.72, "r²SCAN+rVV10": 0.86, "optB88-vdW": 0.71, "RPBE": 0.6}, {"member": "Ti₅Si₃(0001)", "note": "SiCl2N(CH3)2* has no spin in r²SCAN+rVV10, which would make the slab a stronger magnet. Its energy includes rev-vdW-DF2's change with spin less the clean slab's, of -0.01 eV. SiCl2N(CH3)2* had the program's warning on its electronic state: unconfirmed state. N(CH3)2* has no spin in r²SCAN+rVV10, which would make the slab a stronger magnet. Its energy includes rev-vdW-DF2's change with spin less the clean slab's, of -0.04 eV. N(CH3)2* had the program's warning on its electronic state: unconfirmed state. SiCl2* has no spin in r²SCAN+rVV10, which would make the slab a stronger magnet. Its energy includes rev-vdW-DF2's change with spin less the clean slab's, of -0.01 eV. SiCl2* had the program's warning on its electronic state: unconfirmed state. The top has no spin in r²SCAN+rVV10, which would make the slab a stronger magnet. Its energy includes rev-vdW-DF2's change with spin less the clean slab's, of 0.00 eV. The top had the program's warning on its electronic state: unconfirmed state.", "rev-vdW-DF2": 1.38, "r²SCAN+rVV10": 1.6, "optB88-vdW": 1.35, "RPBE": 1.33}, {"member": "ZrSi₂(021)", "rev-vdW-DF2": 0.55, "r²SCAN+rVV10": 0.74, "optB88-vdW": 0.61, "RPBE": 0.71}, {"member": "hexagonal MoSi₂(10-11)", "note": "In DFT a rough band between a minimum of the reactants and one of the products showed no saddle above both, so the top is the highest minimum on it.", "rev-vdW-DF2": 0.48, "r²SCAN+rVV10": 0.53, "optB88-vdW": 0.43, "RPBE": 0.45}, {"member": "tetragonal MoSi₂(110)", "rev-vdW-DF2": 0.95, "r²SCAN+rVV10": 1.12, "optB88-vdW": 0.95, "RPBE": 0.97}, {"member": "tetragonal MoSi₂(112)", "rev-vdW-DF2": 0.39, "r²SCAN+rVV10": 0.48, "optB88-vdW": 0.36, "RPBE": 0.24}, {"member": "tetragonal WSi₂(112)", "rev-vdW-DF2": 0.3, "r²SCAN+rVV10": 0.41, "optB88-vdW": 0.28, "RPBE": 0.15}, {"member": "δ-Ni₂Si(100)", "rev-vdW-DF2": 1.14, "r²SCAN+rVV10": 1.14, "optB88-vdW": 1.3, "RPBE": 1.3}]}]}